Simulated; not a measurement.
{"formula": "Pt3Cu2In", "space_group": "Cmmm", "property": "electric field gradients and quadrupole couplings", "method": {"name": "r²SCAN", "program": "dft", "known_error": "These runs use's own PAW data, which differ from the ground state's."}, "notes": ["The gradients are for atoms at rest. Vzz is the tensor's principal value of largest size. A coupling is the size of eQVzz/h, for the isotope's tabulated quadrupole moment Q (Stone, IAEA, INDC(NDS)-0833, 2021). A site's number counts its element's sites in the structure's order.", "Spin–orbit coupling is left out, which can move the gradients at and beside Pt and In. In our tests it moved some heavy elements' by next to nothing, and Bi's in Bi₂Se₃ by over half."], "caution": "Some of these results are doubtful; see the notes after them.", "structure": {"cell": {"a": 4.061, "b": 12.159, "c": 7.155}, "sites": [["Pt", "4k", 0, 0, 0.2262], ["Pt", "8n", 0, 0.3346, 0.237], ["Cu", "2b", 0.5, 0, 0], ["Cu", "2c", 0.5, 0, 0.5], ["Cu", "4i", 0, 0.17, 0], ["In", "4j", 0, 0.1556, 0.5]], "relaxed_in": "r²SCAN", "starting_structure": "a calculated one from the Alexandria database"}, "values": {"sites": {"Pt1": {"Vzz_1e21_V_per_m2": 10.6, "asymmetry": 0.56, "Vzz_axis": "along c"}, "Pt2": {"Vzz_1e21_V_per_m2": 13.3, "asymmetry": 0.27, "Vzz_axis": "at 59° to its shortest bond (to Cu)"}, "Cu1": {"Vzz_1e21_V_per_m2": -0.82, "asymmetry": 0.45, "isotope": "63Cu", "quadrupole_coupling_size_MHz": 4.35, "highest_NQR_line_MHz": 2.25}, "Cu2": {"Vzz_1e21_V_per_m2": -2.67, "asymmetry": 0.38, "isotope": "63Cu", "quadrupole_coupling_size_MHz": 14.2, "highest_NQR_line_MHz": 7.28}, "Cu3": {"Vzz_1e21_V_per_m2": -0.32, "asymmetry": 0.32, "isotope": "63Cu", "quadrupole_coupling_size_MHz": 1.71, "highest_NQR_line_MHz": 0.87}, "In": {"Vzz_1e21_V_per_m2": -7.18, "asymmetry": 0.5, "isotope": "115In", "quadrupole_coupling_size_MHz": 134, "highest_NQR_line_MHz": 21.9}}}, "ground_state": {"method": "r²SCAN", "program": "dft", "energy_above_hull_meV_per_atom": 17, "magnetic_order": "none"}, "notes_on_the_results": {"notes": ["By Löwdin's projections in the DFT code, Pt1's d orbitals hold 9.16 electrons, and dxy + dx²−y² − (dxz + dyz)/2 − dz² is −0.06, with z along the axis of Vzz; Pt2's d orbitals hold 9.16 electrons, and dxy + dx²−y² − (dxz + dyz)/2 − dz² is −0.04, with z along the axis of Vzz. These counts move charge from anions to cations, so they compare only between sites with like neighbours, and to about 0.03 electron. A positive imbalance makes Vzz more positive, but uneven p orbitals, which aren't counted, often outweigh it.", "The gradient at Pt1 and Pt2 is what is left of large parts that cancel.", "At Cu1, Cu2, Cu3 and In, a coarser mesh of k-points may change the gradient by up to a quarter, or by 0.04 × 10²¹ V/m² where it is small.", "We haven't compared a gradient at Pt1 and Pt2 with measurement, so the known error doesn't cover it."]}, "run_times": {"this_property": ["r²SCAN single point with electric field gradients (12 atoms, 1,120 k-points): 93 s on 4 vCPUs (Intel Xeon).", "r²SCAN single point with electric field gradients on a coarser k-mesh as a check (12 atoms, 480 k-points): 62 s on 4 vCPUs (Intel Xeon).", "r²SCAN single point (12 atoms, 480 k-points): 75 s on 4 vCPUs (AMD EPYC).", "Together these used 15 vCPU-minutes."]}}